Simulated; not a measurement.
{"formula": "C23H28NO3P", "space_group": "P1", "property": "electric field gradients and quadrupole couplings", "method": {"name": "r²SCAN+rVV10", "program": "dft", "known_error": "In our tests on 74 crystals, 83 quadrupole couplings of various elements lay typically 10% from the measured ones, and within 25% four times in five, though small ones can be far off."}, "notes": ["The gradients are for atoms at rest. Vzz is the tensor's principal value of largest size. A coupling is the size of eQVzz/h, for the isotope's tabulated quadrupole moment Q (Stone, IAEA, INDC(NDS)-0833, 2021). A site's number counts its element's sites in the structure's order.", "Our tests had no ²H, and no ¹⁴N in a molecule. Where water or a CH₃, NH₃ or NH₄ group turns, a measured coupling is an average, and can be far smaller.", "The remaining notes are on the crystal's structure and ground state.", "In a crystal of molecules, the gap in r²SCAN+rVV10 was typically 35 to 45% narrower than by G₀W₀ in our tests."], "caution": "Some of these results are doubtful; see the notes after them.", "structure": {"cell": {"a": 5.722, "b": 9.587, "c": 9.875, "alpha": 109.5, "beta": 93.95, "gamma": 97.87}, "sites": [["C", "1a", 0, 0, 0], ["C", "1a", 0.003, 0.9202, 0.1078], ["C", "1a", 0.1365, 0.0707, 0.6631], ["C", "1a", 0.1702, 0.7555, 0.2118], ["C", "1a", 0.1764, 0.833, 0.1154], ["C", "1a", 0.2465, 0.3054, 0.6183], ["C", "1a", 0.3497, 0.186, 0.6622], ["C", "1a", 0.3542, 0.1821, 0.1035], ["C", "1a", 0.4165, 0.5231, 0.392], ["C", "1a", 0.4505, 0.2835, 0.2114], ["C", "1a", 0.4847, 0.2536, 0.8166], ["C", "1a", 0.5072, 0.1102, 0.5503], ["C", "1a", 0.5027, 0.6423, 0.5188], ["C", "1a", 0.5485, 0.4078, 0.337], ["C", "1a", 0.5994, 0.5351, 0.9035], ["C", "1a", 0.6903, 0.3854, 0.8485], ["C", "1a", 0.7236, 0.6497, 0.5918], ["C", "1a", 0.772, 0.4171, 0.4107], ["C", "1a", 0.8166, 0.8491, 0.2926], ["C", "1a", 0.8245, 0.929, 0.1981], ["C", "1a", 0.8583, 0.5376, 0.5369], ["C", "1a", 0.8859, 0.3858, 0.9624], ["C", "1a", 0.9896, 0.7622, 0.3], ["H", "1a", 0.0127, 0.1239, 0.7353], ["H", "1a", 0.0431, 0.0147, 0.5541], ["H", "1a", 0.1346, 0.2519, 0.5143], ["H", "1a", 0.1385, 0.3648, 0.6982], ["H", "1a", 0.2436, 0.5152, 0.3351], ["H", "1a", 0.3065, 0.6886, 0.217], ["H", "1a", 0.3157, 0.8251, 0.0453], ["H", "1a", 0.387, 0.3871, 0.6051], ["H", "1a", 0.3575, 0.29, 0.8939], ["H", "1a", 0.405, 0.065, 0.4426], ["H", "1a", 0.3971, 0.729, 0.5622], ["H", "1a", 0.4633, 0.5483, 0.8282], ["H", "1a", 0.5271, 0.547, 1.0059], ["H", "1a", 0.5728, 0.0179, 0.5734], ["H", "1a", 0.6599, 0.1902, 0.5466], ["H", "1a", 0.7458, 0.6284, 0.925], ["H", "1a", 0.6753, 0.8546, 0.361], ["H", "1a", 0.6899, 0.9974, 0.1931], ["H", "1a", 0.7671, 0.3769, 0.7479], ["H", "1a", 0.7879, 0.7421, 0.6916], ["H", "1a", 0.8157, 0.3969, 0.0652], ["H", "1a", 0.8752, 0.3287, 0.3678], ["H", "1a", 0.8893, 0.0871, 0.0305], ["H", "1a", 0.9641, 0.2841, 0.9306], ["H", "1a", 0.9228, 0.9224, 0.8928], ["H", "1a", 1.0262, 0.4821, 0.9817], ["H", "1a", 0.9827, 0.701, 0.3746], ["H", "1a", 1.0317, 0.5447, 0.5928], ["P", "1a", 0.3894, 0.9926, 0.8469], ["O", "1a", 0.2052, 0.95, 0.7072], ["O", "1a", 0.4937, 0.8634, 0.8527], ["O", "1a", 0.5766, 0.1291, 0.8475], ["N", "1a", 0.2384, 0.0719, 0.9856]], "relaxed_in": "r²SCAN+rVV10", "starting_structure": "a measured one from the Crystallography Open Database"}, "values": {"sites": {"C1": {"Vzz_1e21_V_per_m2": 3.74, "asymmetry": 0.23}, "C2": {"Vzz_1e21_V_per_m2": 2.64, "asymmetry": 0.51}, "C3": {"Vzz_1e21_V_per_m2": 5.14, "asymmetry": 0.17}, "C4": {"Vzz_1e21_V_per_m2": 3.03, "asymmetry": 0.15}, "C5": {"Vzz_1e21_V_per_m2": 3.02, "asymmetry": 0.08}, "C6": {"Vzz_1e21_V_per_m2": 0.77, "asymmetry": 0.35}, "C7": {"Vzz_1e21_V_per_m2": -0.32, "asymmetry": 0.5}, "C8": {"Vzz_1e21_V_per_m2": 0.86, "asymmetry": 0.27}, "C9": {"Vzz_1e21_V_per_m2": 2.75, "asymmetry": 0.26}, "C10": {"Vzz_1e21_V_per_m2": 2.1, "asymmetry": 0.23}, "C11": {"Vzz_1e21_V_per_m2": 5.28, "asymmetry": 0.09}, "C12": {"Vzz_1e21_V_per_m2": 0.75, "asymmetry": 0.12}, "C13": {"Vzz_1e21_V_per_m2": 3.21, "asymmetry": 0.05}, "C14": {"Vzz_1e21_V_per_m2": 2.08, "asymmetry": 0.95}, "C15": {"Vzz_1e21_V_per_m2": 0.92, "asymmetry": 0.24}, "C16": {"Vzz_1e21_V_per_m2": 0.78, "asymmetry": 0.55}, "C17": {"Vzz_1e21_V_per_m2": 3.19, "asymmetry": 0.02}, "C18": {"Vzz_1e21_V_per_m2": 2.66, "asymmetry": 0.24}, "C19": {"Vzz_1e21_V_per_m2": 3.01, "asymmetry": 0.13}, "C20": {"Vzz_1e21_V_per_m2": 2.85, "asymmetry": 0.16}, "C21": {"Vzz_1e21_V_per_m2": 3.02, "asymmetry": 0.13}, "C22": {"Vzz_1e21_V_per_m2": 0.75, "asymmetry": 0.17}, "C23": {"Vzz_1e21_V_per_m2": 2.99, "asymmetry": 0.1}, "H1": {"Vzz_1e21_V_per_m2": 2.63, "asymmetry": 0.08, "isotope": "2H", "quadrupole_coupling_size_MHz": 0.182, "highest_NQR_line_MHz": 0.14}, "H2": {"Vzz_1e21_V_per_m2": 2.66, "asymmetry": 0.08, "isotope": "2H", "quadrupole_coupling_size_MHz": 0.184, "highest_NQR_line_MHz": 0.141}, "H3": {"Vzz_1e21_V_per_m2": 2.77, "asymmetry": 0.04, "isotope": "2H", "quadrupole_coupling_size_MHz": 0.192, "highest_NQR_line_MHz": 0.146}, "H4": {"Vzz_1e21_V_per_m2": 2.79, "asymmetry": 0.03, "isotope": "2H", "quadrupole_coupling_size_MHz": 0.193, "highest_NQR_line_MHz": 0.146}, "H5": {"Vzz_1e21_V_per_m2": 2.87, "asymmetry": 0.06, "isotope": "2H", "quadrupole_coupling_size_MHz": 0.199, "highest_NQR_line_MHz": 0.152}, "H6": {"Vzz_1e21_V_per_m2": 2.87, "asymmetry": 0.06, "isotope": "2H", "quadrupole_coupling_size_MHz": 0.199, "highest_NQR_line_MHz": 0.152}, "H7": {"Vzz_1e21_V_per_m2": 2.73, "asymmetry": 0.07, "isotope": "2H", "quadrupole_coupling_size_MHz": 0.188, "highest_NQR_line_MHz": 0.145}, "H8": {"Vzz_1e21_V_per_m2": 2.78, "asymmetry": 0.02, "isotope": "2H", "quadrupole_coupling_size_MHz": 0.192, "highest_NQR_line_MHz": 0.145}, "H9": {"Vzz_1e21_V_per_m2": 2.55, "asymmetry": 0.07, "isotope": "2H", "quadrupole_coupling_size_MHz": 0.176, "highest_NQR_line_MHz": 0.135}, "H10": {"Vzz_1e21_V_per_m2": 2.74, "asymmetry": 0.04, "isotope": "2H", "quadrupole_coupling_size_MHz": 0.189, "highest_NQR_line_MHz": 0.144}, "H11": {"Vzz_1e21_V_per_m2": 2.84, "asymmetry": 0.05, "isotope": "2H", "quadrupole_coupling_size_MHz": 0.196, "highest_NQR_line_MHz": 0.15}, "H12": {"Vzz_1e21_V_per_m2": 2.85, "asymmetry": 0.03, "isotope": "2H", "quadrupole_coupling_size_MHz": 0.197, "highest_NQR_line_MHz": 0.149}, "H13": {"Vzz_1e21_V_per_m2": 2.77, "asymmetry": 0.04, "isotope": "2H", "quadrupole_coupling_size_MHz": 0.192, "highest_NQR_line_MHz": 0.146}, "H14": {"Vzz_1e21_V_per_m2": 2.82, "asymmetry": 0.04, "isotope": "2H", "quadrupole_coupling_size_MHz": 0.195, "highest_NQR_line_MHz": 0.148}, "H15": {"Vzz_1e21_V_per_m2": 2.81, "asymmetry": 0.03, "isotope": "2H", "quadrupole_coupling_size_MHz": 0.194, "highest_NQR_line_MHz": 0.147}, "H16": {"Vzz_1e21_V_per_m2": 2.81, "asymmetry": 0.03, "isotope": "2H", "quadrupole_coupling_size_MHz": 0.194, "highest_NQR_line_MHz": 0.147}, "H17": {"Vzz_1e21_V_per_m2": 2.89, "asymmetry": 0.05, "isotope": "2H", "quadrupole_coupling_size_MHz": 0.2, "highest_NQR_line_MHz": 0.152}, "H18": {"Vzz_1e21_V_per_m2": 2.82, "asymmetry": 0.07, "isotope": "2H", "quadrupole_coupling_size_MHz": 0.195, "highest_NQR_line_MHz": 0.15}, "H19": {"Vzz_1e21_V_per_m2": 2.69, "asymmetry": 0.03, "isotope": "2H", "quadrupole_coupling_size_MHz": 0.186, "highest_NQR_line_MHz": 0.141}, "H20": {"Vzz_1e21_V_per_m2": 2.94, "asymmetry": 0.06, "isotope": "2H", "quadrupole_coupling_size_MHz": 0.203, "highest_NQR_line_MHz": 0.155}, "H21": {"Vzz_1e21_V_per_m2": 2.77, "asymmetry": 0.04, "isotope": "2H", "quadrupole_coupling_size_MHz": 0.191, "highest_NQR_line_MHz": 0.145}, "H22": {"Vzz_1e21_V_per_m2": 2.88, "asymmetry": 0.06, "isotope": "2H", "quadrupole_coupling_size_MHz": 0.199, "highest_NQR_line_MHz": 0.152}, "H23": {"Vzz_1e21_V_per_m2": 2.67, "asymmetry": 0.08, "isotope": "2H", "quadrupole_coupling_size_MHz": 0.184, "highest_NQR_line_MHz": 0.142}, "H24": {"Vzz_1e21_V_per_m2": 2.88, "asymmetry": 0.02, "isotope": "2H", "quadrupole_coupling_size_MHz": 0.199, "highest_NQR_line_MHz": 0.15}, "H25": {"Vzz_1e21_V_per_m2": 2.71, "asymmetry": 0.06, "isotope": "2H", "quadrupole_coupling_size_MHz": 0.187, "highest_NQR_line_MHz": 0.143}, "H26": {"Vzz_1e21_V_per_m2": 2.8, "asymmetry": 0.03, "isotope": "2H", "quadrupole_coupling_size_MHz": 0.193, "highest_NQR_line_MHz": 0.146}, "H27": {"Vzz_1e21_V_per_m2": 2.86, "asymmetry": 0.07, "isotope": "2H", "quadrupole_coupling_size_MHz": 0.198, "highest_NQR_line_MHz": 0.152}, "H28": {"Vzz_1e21_V_per_m2": 2.87, "asymmetry": 0.05, "isotope": "2H", "quadrupole_coupling_size_MHz": 0.199, "highest_NQR_line_MHz": 0.152}, "P": {"Vzz_1e21_V_per_m2": -6.58, "asymmetry": 0.23}, "O1": {"Vzz_1e21_V_per_m2": 15.2, "asymmetry": 0.64, "isotope": "17O", "quadrupole_coupling_size_MHz": 9.39, "highest_NQR_line_MHz": 2.64}, "O2": {"Vzz_1e21_V_per_m2": 6.83, "asymmetry": 0.29, "isotope": "17O", "quadrupole_coupling_size_MHz": 4.23, "highest_NQR_line_MHz": 1.25}, "O3": {"Vzz_1e21_V_per_m2": 14.8, "asymmetry": 0.69, "isotope": "17O", "quadrupole_coupling_size_MHz": 9.18, "highest_NQR_line_MHz": 2.56}, "N": {"Vzz_1e21_V_per_m2": -10.5, "asymmetry": 0.24, "Vzz_axis": "at 86° to its shortest bond (to C)", "isotope": "14N", "quadrupole_coupling_size_MHz": 5.18, "highest_NQR_line_MHz": 4.2}}}, "ground_state": {"method": "r²SCAN+rVV10", "program": "dft", "energy_above_hull_meV_per_atom": 180, "magnetic_order": "none"}, "notes_on_the_results": {"notes": ["By Löwdin's projections, N's p orbital along the axis of Vzz holds 1.69 electrons, and the two across it 1.24 each on average. These counts move charge from anions to cations, so they compare only between sites with like neighbours, and to about 0.03 electron. In our tests such counts followed large changes of a gradient, but not always those of about 10%.", "Where the asymmetry is near 1, Vzz's sign and axis say little."]}, "run_times": {"this_property": ["r²SCAN+rVV10 single point with electric field gradients (56 atoms, 96 k-points): 37 s on 16 vCPUs (AMD EPYC).", "r²SCAN+rVV10 single point (56 atoms, 96 k-points): 46 s on 16 vCPUs (AMD EPYC).", "Together these used 22 vCPU-minutes."]}}